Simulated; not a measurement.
{"formula": "Li2SrBe4O6", "space_group": "P4/ncc", "property": "effective masses", "method": {"name": "r²SCAN without spin–orbit coupling or phonons, as the bare bands' conductivity masses, averaged over each edge's carriers at 300 K", "program": "The DFT code and BoltzTraP2 26.3.1", "known_error": "We have no test on bands as narrow as its holes', whose masses depend strongly on the functional, and whose real carriers often hop as small polarons, while in our tests the electrons' masses of 12 semiconductors were 8% off HSE06's."}, "notes": ["A carrier's mass is the harmonic mean over directions.", "The distance to the next band is the least at one k-point, among the states within 0.1 eV of the edge.", "Coordinates of k are in the reciprocal axes of the conventional cell.", "The remaining notes are on the crystal's structure and ground state.", "The gap in r²SCAN is typically 20 to 30% too narrow, by our tests."], "structure": {"origin_choice": 2, "cell": {"a": 7.15, "c": 8.895}, "sites": [["Li", "8f", 0.131, 0.869, 0.25], ["Sr", "4c", 0.25, 0.25, 0.1526], ["Be", "16g", 0.0309, 0.6194, 0.0782], ["O", "8f", 0.5916, 0.4084, 0.25], ["O", "16g", 0.0036, 0.6622, 0.5421]], "relaxed_in": "r²SCAN", "starting_structure": "a calculated one from the Open Quantum Materials Database"}, "values": {"electron_mass_mₑ": 1.7, "electron_masses_by_direction_mₑ": {"in the ab plane": 1.3, "along c": 3.7}, "electron_density_of_states_mass_mₑ": 2.7, "effective_density_of_conduction_states_at_300_K_per_cm3": 1.1e+20, "conduction_bottom_at": "near k = (0, 0, 0.44)", "distance_to_the_next_conduction_band_eV": 0.0, "hole_mass_mₑ": 3.7, "hole_masses_by_direction_mₑ": {"in the ab plane": 8.8, "along c": 1.7}, "hole_density_of_states_mass_mₑ": 11, "effective_density_of_valence_states_at_300_K_per_cm3": 9e+20, "valence_top_at": "near k = (0.5, 0.5, 0.39)", "distance_to_the_next_valence_band_eV": 0.0}, "ground_state": {"method": "r²SCAN", "program": "dft", "energy_above_hull_meV_per_atom": 0, "magnetic_order": "none"}, "notes_on_the_results": {"notes": ["Two bands meet at the valence top, to within 5 meV."]}, "run_times": {"this_property": ["r²SCAN single point with band energies, 6 runs (52 atoms, 36 k-points): from 13 s (bands at 20 k-points) to 73 s (bands at 320 k-points) on 16 vCPUs (Intel Xeon), summing to 5.1 min.", "BoltzTraP2, band interpolation and Boltzmann transport (52 atoms, 16 bands, 399 irreducible k-points): 13 s on 4 vCPUs (AMD EPYC).", "Together these used 82 vCPU-minutes."]}}